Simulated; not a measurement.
{"formula": "Ba2PtAu", "space_group": "Fm-3m", "property": "relaxed structure and formation energy", "method": {"name": "r²SCAN", "program": "our DFT code", "known_error": "On alloys and other crystals with few anions or none in our tests, it missed measured formation enthalpies by 0.05 eV per atom and volumes by 1.5% on average. Its competing phases and elements may have used any of our builds. Put on one zero, their energies agreed within 0.13 meV per atom in nine of ten, but about one magnetic run in fifty ended in another state."}, "notes": ["A learned potential took the relaxation's first steps, and DFT finished it. No distortion of lower symmetry was looked for, except any that an order of spins or orbitals brings, so the crystal may be unstable against one.", "The values with spin–orbit coupling rest on a further run, with no atom moved. All the others leave it out. In our tests on six compounds, our DFT code and VASP differed by 0.01 eV per atom on average in the coupling's effect on the formation energy.", "The hull is built from a list of measured and predicted phases of these elements, in the same method. Most of those were relaxed by a learned potential and then loosely by DFT, which in a few left the potential's cell as it was.", "In our tests the cohesive energies of 22 transition metals missed by 0.4 eV per atom on average, and a compound carries its elements' errors in proportion.", "The states at the Fermi level are averaged over about 0.1 eV.", "The formation energy is relative to bcc Ba, fcc Pt and fcc Au."], "values": {"formation_energy_eV_per_atom": -0.798, "energy_above_hull_meV_per_atom": 43, "cohesive_energy_eV_per_atom": 4.09, "band_gap_eV": 0.0, "states_at_fermi_level_per_eV_per_atom": 0.47, "unenhanced_sommerfeld_coefficient_mJ_per_K2_per_mol_of_atoms": 1.1, "density_g_per_cm3": 9.35, "volume_Å3_per_atom": 29.6, "magnetic_order": "none", "formation_energy_with_spin_orbit_eV_per_atom": -0.75, "band_gap_with_spin_orbit_eV": 0.0, "states_at_fermi_level_with_spin_orbit_per_eV_per_atom": 0.49, "dimensions_of_bonding": 3, "is_polar": false, "nearest_neighbours_Å": {"Ba–Au": 3.38, "Ba–Pt": 3.38}, "neighbours": {"Ba": "4 Au at 3.38 Å, 4 Pt at 3.38 Å and 6 Ba at 3.90 Å", "Pt": "8 Ba at 3.38 Å [cube]", "Au": "8 Ba at 3.38 Å [cube]"}, "shortest_distances_of_other_pairs_Å": {"Pt–Au": 3.9}, "lowest_mixture_of_other_formulas": [{"formula": "BaAu", "space_group": "Pnma", "share_of_atoms": 0.5, "formation_energy_eV_per_atom": -0.789, "structure_is_from": "the Materials Project"}, {"formula": "BaPt", "space_group": "P6_3/mmc", "share_of_atoms": 0.5, "formation_energy_eV_per_atom": -0.893, "structure_is_from": "the Materials Project"}], "energy_above_that_mixture_meV_per_atom": 43}, "structure": {"cell": {"a": 7.795}, "sites": [["Ba", "8c", 0.25, 0.25, 0.25], ["Pt", "4a", 0, 0, 0], ["Au", "4b", 0.5, 0.5, 0.5]], "relaxed_in": "r²SCAN", "before_relaxation": {"source": "a calculated one from the Alexandria database", "space_group": "Fm-3m", "cell": {"a": 7.879}, "sites": [["Ba", "8c", 0.25, 0.25, 0.25], ["Pt", "4a", 0, 0, 0], ["Au", "4b", 0.5, 0.5, 0.5]]}}, "notes_on_the_results": {"notes": ["Another structure of this formula, one from the Materials Project in space group Pmc2_1, lies 34 meV per atom below the crystal. That structure has a formation energy of −0.832 eV per atom and 31.5 Å³ per atom, and is listed with 24 atoms in its primitive cell. On its own mesh of k-points, that structure's gap is zero in r²SCAN.", "No lower state came from starting with parallel spins."]}, "run_times": {"relaxation_and_ground_state": ["The learned potential PET-MAD, first guess at the structure, which DFT may not use (4 atoms): 8 s on 4 vCPUs (AMD EPYC).", "Our DFT code, r²SCAN single point, 4 runs (4 atoms): from 4 s (7×7×7 k-mesh, light settings) to 9 s (4×4×4 k-mesh, spin-polarised) on 4 vCPUs (Intel Xeon), summing to 25 s.", "Our DFT code, r²SCAN relaxation, 2 runs (4 atoms, 4 steps): 9 s (7×7×7 k-mesh) and 15 s (12×12×12 k-mesh) on 4 vCPUs (Intel Xeon).", "Our DFT code, r²SCAN single point with band energies (4 atoms, 7×7×7 k-mesh, bands at 72 k-points): 13 s on 4 vCPUs (Intel Xeon).", "Our DFT code, r²SCAN single point with density of states (4 atoms, 11×11×11 k-mesh): 14 s on 4 vCPUs (Intel Xeon).", "Our DFT code, r²SCAN+SOC single point with density of states (4 atoms, 11×11×11 k-mesh): 18 s on 16 vCPUs (Intel Xeon).", "Together these used 10 vCPU-minutes."]}}